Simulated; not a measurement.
{"formula": "WCrMnAl", "space_group": "F-43m", "property": "band gap", "method": {"name": "HSE06, without phonons or spin–orbit coupling", "program": "dft", "known_error": "In our tests HSE06 closed several narrow gaps, of up to 0.3 eV, and an optical one of 0.75 eV. A zero can also be false where the real crystal has a lower symmetry."}, "notes": ["The remaining notes are on the crystal's structure and ground state.", "r²SCAN puts the magnetic metals Cr, Fe and Co too low in energy beside many of their compounds, so one that has been made can seem unstable, most of all where that element is among its competing phases.", "r²SCAN can give a metal moments that are too large, or that the real one lacks, and can choose the wrong order."], "caution": "Some of these results are doubtful; see the notes after them.", "structure": {"cell": {"a": 5.938}, "sites": [["W", "4a", 0, 0, 0], ["Cr", "4c", 0.25, 0.25, 0.25], ["Mn", "4d", 0.75, 0.75, 0.75], ["Al", "4b", 0.5, 0.5, 0.5]], "relaxed_in": "r²SCAN", "starting_structure": "a calculated one from the Open Quantum Materials Database"}, "values": {"band_gap_eV": 0.0}, "ground_state": {"method": "r²SCAN", "program": "dft", "energy_above_hull_meV_per_atom": 128, "band_gap_eV": 0.0, "band_gap_with_spin_orbit_eV": 0.0, "magnetic_order": "ferrimagnetic"}, "notes_on_the_results": {"notes": ["Neither spin has a gap at the Fermi level in HSE06.", "The moments change markedly in HSE06: one on Mn is 3.32 μB, against 1.20 μB in r²SCAN.", "In a metal a hybrid usually overstates the moments of d electrons, so the larger moment needn't be the right one."]}, "run_times": {"this_property": ["HSE06 single point with band energies (4 atoms, 7×7×7 k-mesh, bands at 7 k-points, spin-polarised): 27 s on 16 vCPUs (AMD EPYC).", "HSE06 single point (4 atoms, 7×7×7 k-mesh, spin-polarised): 20 s on 16 vCPUs (AMD EPYC).", "Together these used 13 vCPU-minutes."]}}